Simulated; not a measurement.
{"series": "Ag adatoms on Ir(111), under strain", "what_changes": "the biaxial strain", "about": "These values are gathered from the members' own records, and the series may have further members that aren't given here. A pair of members is compared in the methods that have both. The methods disagree on it if two put it in opposite orders, each by more than any stated margin, and it's otherwise too close to tell if one is within that margin. Signs are counted likewise. A percentage is null where the mean size is within the margin. Agreement between methods doesn't show that they're right.", "quantities": [{"quantity": "barrier for hopping, in the easiest direction, in eV", "methods_and_checks": [{"for": ["3% of biaxial compression", "1.5% of biaxial compression", "1.5% of biaxial tension", "3% of biaxial tension"], "about": "Plane-wave PAW in the DFT code. Sites and paths were searched on a learned potential that was corrected to each member's first method, and were converged in every semilocal one, while any hybrid's values are single points. A barrier for hopping is the highest saddle on the lowest route that was found from the adatom's lowest site to a copy of it, less that site's energy. On flat faces, mostly of metals, r²SCAN+rVV10's barriers have a median error of 26% against 87 measurements, which misses our mark of 20%. No strained, capped, alloyed or partly covered metal was among them."}, {"for": ["no strain"], "about": "Plane-wave PAW in the DFT code. Sites and paths were searched on a learned potential that was corrected to each member's first method, and were converged in every semilocal one, while any hybrid's values are single points. A barrier for hopping is the highest saddle on the lowest route that was found from the adatom's lowest site to a copy of it, less that site's energy. On flat faces, mostly of metals, r²SCAN+rVV10's barriers have a median error of 26% against 87 measurements, which misses our mark of 20%."}], "members": [{"member": "3% of biaxial compression", "r²SCAN+rVV10": 0.095, "PBEsol": 0.1, "RPBE": 0.073}, {"member": "1.5% of biaxial compression", "r²SCAN+rVV10": 0.103, "PBEsol": 0.108, "RPBE": 0.08}, {"member": "no strain", "r²SCAN+rVV10": 0.112, "PBEsol": 0.117, "RPBE": 0.087}, {"member": "1.5% of biaxial tension", "note": "Its own record lists a doubt.", "r²SCAN+rVV10": 0.12, "PBEsol": 0.125, "RPBE": 0.092}, {"member": "3% of biaxial tension", "note": "Its own record lists a doubt.", "r²SCAN+rVV10": 0.125, "PBEsol": 0.13, "RPBE": 0.097}], "agreement": {"margin": 0.02, "all methods": {"on_each_member's_sign": {"agree": 5, "disagree": 0}, "on_each_pair's_order": {"agree": 1, "disagree": 0, "too_close_to_tell": 9}}, "PBEsol against r²SCAN+rVV10": {"on_each_member's_sign": {"agree": 5, "disagree": 0}, "on_each_pair's_order": {"agree": 3, "disagree": 0, "too_close_to_tell": 7}, "mean_difference": 0.005, "mean_absolute_difference_as_percent_of_the_mean_size": 4.5, "mean_absolute_difference_in_changes_between_members_as_percent_of_their_mean_size": null}, "RPBE against r²SCAN+rVV10": {"on_each_member's_sign": {"agree": 5, "disagree": 0}, "on_each_pair's_order": {"agree": 1, "disagree": 0, "too_close_to_tell": 9}, "mean_difference": -0.0252, "mean_absolute_difference_as_percent_of_the_mean_size": 22.7, "mean_absolute_difference_in_changes_between_members_as_percent_of_their_mean_size": null}}}, {"quantity": "adsorption energy, in eV", "methods_and_checks": ["Plane-wave PAW in the DFT code. Sites and paths were searched on a learned potential that was corrected to each member's first method, and were converged in every semilocal one, while any hybrid's values are single points. An adsorption energy is from the clean slab and the free atom, and is negative where the atom binds. Against 26 measured adsorption energies of metal atoms, nearly all on metals, r²SCAN+rVV10's median error is 26% (0.53 eV; always guessing the measured median gives 15%), and it binds too strongly in 21. That misses our mark of 10%."], "members": [{"member": "3% of biaxial compression", "r²SCAN+rVV10": -2.886, "PBEsol": -2.762, "RPBE": -1.979}, {"member": "1.5% of biaxial compression", "r²SCAN+rVV10": -2.941, "PBEsol": -2.83, "RPBE": -2.015}, {"member": "no strain", "r²SCAN+rVV10": -2.961, "PBEsol": -2.863, "RPBE": -2.042}, {"member": "1.5% of biaxial tension", "note": "Its own record lists a doubt.", "r²SCAN+rVV10": -3.008, "PBEsol": -2.906, "RPBE": -2.094}, {"member": "3% of biaxial tension", "note": "Its own record lists a doubt.", "r²SCAN+rVV10": -3.073, "PBEsol": -2.967, "RPBE": -2.155}], "agreement": {"margin": 0.02, "all methods": {"on_each_member's_sign": {"agree": 5, "disagree": 0}, "on_each_pair's_order": {"agree": 9, "disagree": 0, "too_close_to_tell": 1}}, "PBEsol against r²SCAN+rVV10": {"on_each_member's_sign": {"agree": 5, "disagree": 0}, "on_each_pair's_order": {"agree": 9, "disagree": 0, "too_close_to_tell": 1}, "mean_difference": 0.108, "mean_absolute_difference_as_percent_of_the_mean_size": 3.6, "mean_absolute_difference_in_changes_between_members_as_percent_of_their_mean_size": 13.8}, "RPBE against r²SCAN+rVV10": {"on_each_member's_sign": {"agree": 5, "disagree": 0}, "on_each_pair's_order": {"agree": 9, "disagree": 0, "too_close_to_tell": 1}, "mean_difference": 0.917, "mean_absolute_difference_as_percent_of_the_mean_size": 30.8, "mean_absolute_difference_in_changes_between_members_as_percent_of_their_mean_size": 9.8}}}]}